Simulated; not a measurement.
{"formula": "CeNiAs2", "space_group": "I4/mmm", "property": "magnetic ground state among collinear orders", "method": {"name": "r²SCAN", "program": "dft", "known_error": "On compounds of Ce, Yb and the actinides in our tests, it told rightly whether a magnet has a net moment or is an antiferromagnet in 29 of 41, and gave moments to 30 of 43 that have no magnetic order. Its competing phases and elements may have used any of our builds. Put on one zero, their energies agreed within 0.13 meV per atom in nine of ten, but about one magnetic run in fifty ended in another state."}, "notes": ["The moments are spins alone, and a site's is that within a sphere whose radius is about 0.4 of its atom's shortest bond.", "r²SCAN leaves the 4f electron of trivalent Ce at the Fermi level, which can make an insulator a metal. A partly filled 4f shell has several states in r²SCAN, and a calculation can end in one that is up to 0.1 eV per atom above the lowest.", "r²SCAN can give a metal moments that are too large, or that the real one lacks, and can choose the wrong order.", "The moment on Ce is the spin alone, without the orbital moment, which opposes the spin and is usually larger."], "caution": "Some of these results are doubtful; see the notes after them.", "values": {"magnetic_order": "antiferromagnetic", "kind_of_order_is_decided_in_this_method": true, "net_moment_μB_per_formula_unit": 0.0, "site_moments_μB": {"Ce": [0.75, -0.75], "Ni": [0.09, -0.09]}, "list_of_orders": [{"order": "spins opposed in half of the Ce–Ce pairs at 4.04 Å, all at 4.57 Å, half at 5.69 Å and all at 5.71 Å", "energy_meV_per_magnetic_atom": -35}, {"order": "the ground state's order (spins opposed in half of the Ce–Ce pairs at 4.04 Å, none at 4.57 Å, half at 5.69 Å and all at 5.71 Å)", "energy_meV_per_magnetic_atom": -34}, {"order": "spins opposed in none of the Ce–Ce pairs at 4.04 Å, all at 4.57 Å, all at 5.69 Å and none at 5.71 Å", "energy_meV_per_magnetic_atom": -22}, {"order": "spins opposed in all of the Ce–Ce pairs at 4.04 Å, none at 4.57 Å, half at 5.69 Å and none at 5.71 Å", "energy_meV_per_magnetic_atom": -12.6}, {"order": "parallel spins", "energy_meV_per_magnetic_atom": 0}]}, "structure": {"cell": {"a": 4.036, "c": 18.977}, "sites": [["Ce", "4e", 0, 0, 0.1204], ["Ni", "4d", 0, 0.5, 0.25], ["As", "4c", 0, 0.5, 0], ["As", "4e", 0, 0, 0.3154]], "relaxed_in": "r²SCAN", "starting_structure": "a calculated one, made by putting other elements into a structure from the Materials Project or the Crystallography Open Database and relaxing it with the learned potential PET-OMat"}, "ground_state": {"method": "r²SCAN", "program": "dft", "energy_above_hull_meV_per_atom": 47}, "notes_on_the_results": {"notes": ["By their coarse meshes of k-points, the list's energies can be several meV off.", "Spins are opposed in half of the Ce–Ce pairs at 4.04 Å and in none at 4.57 Å. The spins form (100) layers 2.0 Å apart, two up and two down.", "This is the lowest state found from 18 collinear starts. The list's distances and energies, per Ce, are from rougher runs with fewer k-points, on one structure close to the final one. With the two compared states relaxed and with the full k-points, this state lies 32 meV per Ce below parallel spins. The order that is lowest in the list ends 0.3 meV per Ce above this one. The list leaves out further states, from −2.0 up.", "In its magnetic order, a distortion shifts atoms by up to 0.01 Å, which is averaged out in the structure that is given."]}}